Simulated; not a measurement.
{"formula": "Fe3Au2", "space_group": "I4/mmm", "property": "plasma frequency and Fermi velocity", "method": {"name": "r²SCAN", "program": "The DFT code and BoltzTraP2 26.3.1", "known_error": "In our tests on 28 metals, its plasma frequencies missed the measured ones by 13% in the median and were mostly too high, most of all in the magnets Fe and FeSn, at 1.7 and 2.6 times the measured."}, "notes": ["BoltzTraP2 interpolated the bands from 1296 irreducible k-points. The sums over the Fermi surface are at 300 K, without spin–orbit coupling. The plasma frequency is Drude's, unscreened. All electrons are taken to have one mean free path λ, which isn't calculated. Correlations that make electrons heavier are left out.", "These are the figures of the magnetic order that is given, and can change much with that order.", "The remaining notes are on the crystal's structure and ground state.", "r²SCAN puts the magnetic metals Cr, Fe and Co too low in energy beside many of their compounds, so one that has been made can seem unstable, most of all where that element is among its competing phases.", "r²SCAN can give a metal moments that are too large, or that the real one lacks, and can choose the wrong order."], "values": {"plasma_frequency_eV": 6.61, "rms_fermi_velocity_1e5_m_per_s": 7.33, "resistivity_times_mean_free_path_1e-16_ohm_m2": 10.2, "lowest_plasma_frequency_eV": 6.16, "highest_plasma_frequency_eV": 6.82, "resistivity_times_mean_free_path_along_best_axis_1e-16_ohm_m2": 8.9, "resistivity_times_mean_free_path_along_worst_axis_1e-16_ohm_m2": 14.4, "spin_polarisation_of_current_percent": 62}, "structure": {"cell": {"a": 2.992, "c": 15.954}, "sites": [["Fe", "2a", 0, 0, 0], ["Fe", "4e", 0, 0, 0.4164], ["Au", "4e", 0, 0, 0.1863]], "relaxed_in": "r²SCAN", "starting_structure": "a calculated one from the Alexandria database"}, "ground_state": {"method": "r²SCAN", "program": "dft", "energy_above_hull_meV_per_atom": 29, "magnetic_order": "ferromagnetic"}, "notes_on_the_results": {"notes": ["The plasma frequency is 6.82 eV in the ab plane and 6.16 along c, with a root mean square of 6.61.", "The resistivity times λ is 8.90 × 10⁻¹⁶ Ω m² in the ab plane and 14.4 along c, with a harmonic mean of 10.2.", "The mean plasma frequency is 5.96 eV for the majority spin and 2.86 eV for the minority spin, which add in squares. In these sums the two spins have 0.14 and 0.30 states per eV and atom, with root-mean-square velocities of 11.7 and 3.84 × 10⁵ m/s. With one relaxation time, the current's spin polarisation is 62%, in favour of the majority spin.", "The remaining notes are on the crystal's structure and ground state.", "The crystal's relaxation began in space group Immm with 5 atoms in the primitive cell, and ended within 0.03 Å of the higher symmetry of space group I4/mmm."]}, "run_times": {"this_property": ["r²SCAN single point with band energies, 6 runs (5 atoms, 1,280 k-points, spin-polarised): from 12 s (bands at 186 k-points) to 31 s (bands at 320 k-points) on 16 vCPUs, summing to 2.0 min.", "BoltzTraP2, band interpolation and Boltzmann transport, 3 runs (5 atoms, 12 bands): from 29 s (507 irreducible k-points) to 31 s (1,296 irreducible k-points) on 4 vCPUs (AMD EPYC), summing to 91 s.", "Together these used 39 vCPU-minutes."]}}